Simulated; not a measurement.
{"formula": "Ba2La2CoTe2O12", "space_group": "R-3", "property": "phonon spectrum", "method": {"name": "harmonic phonons by finite displacements in r²SCAN+U", "program": "The DFT code for the forces and phonopy 4.13 for the interpolation, with our own scripts for the force constants and sums", "known_error": "In our tests of r²SCAN on magnetic insulators, mostly with a U, the highest optical frequency at Γ, without any longitudinal shift, was typically 1% from the measured one and at worst 35% (17 crystals), and the entropy, which lacks the spins' part, up to 22% too low (4)."}, "notes": ["The force constants are from frozen waves at 8 distinct wavevectors, on a superlattice that is at least 11 Å across.", "Its magnetic state has less symmetry than its space group, as has any distortion that comes with it, which can split modes, and where it makes two kinds of one named point, the softer is listed.", "The LO–TO splitting is from Born charges and ε∞ found by perturbation theory with PBEsol+U, on the crystal as relaxed in PBEsol+U, with a U of 3.32 eV on Co, so the longitudinal modes and the highest frequency are less sure than the rest.", "The optical frequencies at Γ are without the shift of the longitudinal modes.", "The sums over the modes are given whether or not the crystal survives to each temperature, and leave out anharmonicity, thermal expansion and the spins' part.", "An instability between the calculated wavevectors could be missed, as could a weak one to a uniform strain.", "The Debye temperature is that of a Debye spectrum with the same mean frequency, and can lie far from the usual one, which rests on the sound waves.", "The dispersion's lines are in the reciprocal axes of the conventional cell, and run from Γ up to the wave that doubles the primitive cell. A point with * is interpolated, which is least sure for the lowest branches, and can make a real mode imaginary. At ζ = 0 the longitudinal modes have their shift for that direction. The moments make some equivalent directions unlike. Each line is only one of those, and its indices don't say which.", "Wavevectors q are in the reciprocal axes of the conventional cell.", "The values leave out spin–orbit coupling.", "The remaining notes are on the crystal's structure and ground state.", "In our tests on oxides, the gap in r²SCAN with a U missed measured ones by 0.5 eV on average, and was about as often too wide as too narrow.", "r²SCAN+U can choose the wrong magnetic order, or give one to a crystal that really has none."], "structure": {"cell": {"a": 5.721, "c": 27.725}, "sites": [["Ba", "6c", 0, 0, 0.1367], ["La", "6c", 0, 0, 0.2894], ["Co", "3a", 0, 0, 0], ["Te", "6c", 0, 0, 0.4147], ["O", "18f", -0.0042, 0.4576, 0.8846], ["O", "18f", 0.0289, 0.5768, 0.2958]], "relaxed_in": "r²SCAN+U (U = 2.3 eV on Co)", "starting_structure": "a calculated one from the Open Quantum Materials Database"}, "values": {"has_imaginary_modes": false, "highest_frequency_cm-1": 722, "optical_frequencies_at_gamma_cm-1": [87, 87, 90, 92, 92, 98, 114, 114, 121, 142, 144, 144, 155, 155, 165, 174, 174, 177, 177, 206, 207, 226, 226, 231, 287, 287, 291, 291, 318, 327, 362, 369, 369, 375, 375, 402, 413, 413, 430, 430, 452, 470, 526, 526, 588, 588, 611, 646, 646, 655, 655, 701, 708, 715], "highest_longitudinal_frequency_at_gamma_cm-1": 722, "frequencies_at_zone_boundary_cm-1": {"q = (0, 0, 3/2)": [43, 43, 57, 57, 70, 89, 98, 101, 101, 117, 117, 125, 142, 142, 147, 157, 157, 174, 174, 174, 178, 178, 212, 216, 225, 226, 236, 271, 271, 306, 306, 318, 328, 370, 370, 378, 378, 401, 408, 408, 432, 432, 449, 456, 464, 527, 527, 587, 587, 650, 650, 652, 652, 671, 701, 716, 722], "q = (1/2, 0, 1/2)": [58, 70, 70, 75, 87, 89, 96, 97, 110, 111, 113, 116, 138, 141, 145, 166, 166, 169, 175, 177, 187, 201, 206, 222, 225, 238, 242, 283, 286, 287, 309, 322, 323, 360, 369, 384, 389, 390, 401, 426, 428, 437, 442, 497, 497, 534, 550, 586, 587, 623, 645, 652, 678, 685, 700, 706, 720], "q = (0, 1/2, 1)": [60, 68, 76, 82, 89, 91, 92, 98, 106, 107, 116, 117, 134, 140, 144, 164, 168, 172, 179, 180, 186, 199, 207, 216, 225, 236, 246, 264, 288, 305, 310, 316, 324, 370, 370, 378, 389, 393, 396, 428, 430, 434, 437, 497, 498, 532, 552, 589, 594, 618, 646, 653, 668, 701, 702, 704, 711]}, "dispersion_cm-1": {"(ζ, 0, 0)": {"ζ = 0": [0, 0, 0, 87, 87, 90, 92, 94, 98, 114, 114, 121, 141, 144, 144, 155, 162, 165, 174, 177, 177, 193, 206, 207, 226, 231, 254, 287, 287, 291, 291, 318, 327, 362, 369, 375, 375, 402, 408, 413, 430, 430, 452, 470, 478, 526, 526, 588, 592, 611, 646, 646, 655, 701, 708, 711, 715], "ζ = 3/4*": [49, 54, 66, 75, 84, 94, 99, 104, 108, 111, 112, 121, 140, 143, 147, 152, 156, 159, 173, 178, 189, 192, 205, 221, 230, 235, 240, 275, 276, 301, 313, 317, 321, 369, 369, 381, 383, 393, 404, 419, 423, 430, 451, 482, 487, 530, 536, 587, 600, 613, 650, 651, 666, 689, 700, 711, 718], "ζ = 3/2": [60, 68, 76, 82, 89, 91, 92, 98, 106, 107, 116, 117, 134, 140, 144, 164, 168, 172, 179, 180, 186, 199, 207, 216, 225, 236, 246, 264, 288, 305, 310, 316, 324, 370, 370, 378, 389, 393, 396, 428, 430, 434, 437, 497, 498, 532, 552, 589, 594, 618, 646, 653, 668, 701, 702, 704, 711]}, "(ζ, ζ, 0)": {"ζ = 0": [0, 0, 0, 87, 87, 90, 92, 94, 98, 114, 114, 121, 141, 144, 144, 155, 162, 165, 174, 177, 177, 193, 206, 207, 226, 231, 254, 287, 287, 291, 291, 318, 327, 362, 369, 375, 375, 402, 408, 413, 430, 430, 452, 470, 478, 526, 526, 588, 592, 611, 646, 646, 655, 701, 708, 711, 715], "ζ = 1/3*": [65, 67, 69, 82, 86, 91, 97, 97, 108, 110, 112, 118, 141, 146, 151, 152, 154, 177, 182, 190, 190, 198, 206, 217, 222, 240, 245, 274, 287, 301, 312, 320, 322, 363, 378, 383, 386, 389, 391, 426, 429, 436, 442, 497, 497, 545, 559, 560, 611, 614, 638, 652, 693, 698, 701, 702, 703], "ζ = 1/2": [60, 68, 76, 82, 89, 91, 92, 98, 106, 107, 116, 117, 134, 140, 144, 164, 168, 172, 179, 180, 186, 199, 207, 216, 225, 236, 246, 264, 288, 305, 310, 316, 324, 370, 370, 378, 389, 393, 396, 428, 430, 434, 437, 497, 498, 532, 552, 589, 594, 618, 646, 653, 668, 701, 702, 704, 711]}, "(0, 0, ζ)": {"ζ = 0": [0, 0, 0, 87, 87, 90, 92, 92, 114, 114, 121, 133, 144, 144, 151, 155, 155, 165, 174, 174, 177, 177, 207, 218, 226, 226, 236, 287, 287, 291, 291, 318, 329, 369, 369, 375, 375, 402, 413, 413, 430, 430, 439, 452, 470, 526, 526, 588, 588, 646, 646, 655, 655, 664, 701, 715, 722], "ζ = 3/4*": [25, 25, 43, 73, 73, 89, 99, 99, 116, 116, 116, 127, 143, 143, 147, 157, 157, 171, 174, 174, 178, 178, 209, 218, 225, 226, 236, 276, 276, 301, 302, 318, 329, 369, 370, 377, 377, 401, 410, 410, 431, 431, 444, 454, 468, 526, 527, 587, 587, 647, 647, 654, 654, 667, 701, 716, 722], "ζ = 3/2": [43, 43, 57, 57, 70, 89, 98, 101, 101, 117, 117, 125, 142, 142, 147, 157, 157, 174, 174, 174, 178, 178, 212, 216, 225, 226, 236, 271, 271, 306, 306, 318, 328, 370, 370, 378, 378, 401, 408, 408, 432, 432, 449, 456, 464, 527, 527, 587, 587, 650, 650, 652, 652, 671, 701, 716, 722]}}, "density_of_states": {"bin_width_cm-1": 40, "percent_of_modes": [0, 6, 14, 8, 9, 8, 3, 7, 2, 9, 6, 2, 3, 4, 3, 3, 5, 7, 0]}, "mean_frequency_cm-1": 322, "mean_frequency_by_element_cm-1": {"Ba": 100, "La": 131, "Co": 201, "Te": 259, "O": 411}, "debye_temperature_of_the_mean_frequency_K": 617, "widest_gap_cm-1": 31, "branch_groups": [{"branches": 27, "range_cm-1": [0, 254], "kinetic_energy_percent": {"O": 31, "Ba": 22, "La": 22, "Te": 14, "Co": 11}}, {"branches": 6, "range_cm-1": [264, 329], "kinetic_energy_percent": {"O": 95}}, {"branches": 12, "range_cm-1": [360, 498], "kinetic_energy_percent": {"O": 88, "Te": 11}}, {"branches": 12, "range_cm-1": [526, 722], "kinetic_energy_percent": {"O": 94}}], "zero_point_energy_meV_per_atom": 59.8, "vibrational_free_energy_meV_per_atom": {"50 K": 60, "100 K": 57, "200 K": 46, "298 K": 26, "600 K": -71, "1000 K": -257}, "vibrational_entropy_J_per_K_mol_atoms": {"50 K": 2.0, "100 K": 6.6, "200 K": 15.6, "298 K": 22.8, "600 K": 38.1, "1000 K": 50.3}, "isochoric_heat_capacity_J_per_K_mol_atoms": {"50 K": 4.2, "100 K": 9.5, "200 K": 16.3, "298 K": 19.8, "600 K": 23.4, "1000 K": 24.3}, "isochoric_specific_heat_at_298_K_J_per_g_K": 0.356, "mean_on_site_force_constant_N_per_m": {"Ba": 100, "La": 176, "Co": 155, "Te": 739, "O": 191}, "rms_displacement_along_one_axis_at_298_K_Å": {"Ba": 0.089, "La": 0.073, "Co": 0.071, "Te": 0.059, "O": 0.092}, "rms_displacement_along_one_axis_at_0_K_Å": {"Ba": 0.038, "La": 0.033, "Co": 0.04, "Te": 0.028, "O": 0.059}, "rms_displacement_by_axis_at_298_K_Å": {"Ba": {"c": 0.095, "perpendicular to c": 0.085}, "La": {"c": 0.072, "perpendicular to c": 0.073}, "Co": {"c": 0.077, "perpendicular to c": 0.068}, "Te": {"c": 0.063, "perpendicular to c": 0.056}, "O": {"c": 0.096, "perpendicular to c": 0.09}}}, "ground_state": {"method": "r²SCAN+U", "program": "dft", "energy_above_hull_meV_per_atom": 0, "magnetic_order": "antiferromagnetic"}, "notes_on_the_results": {"notes": ["The zone's boundary is listed only where a wave doubles the cell. The softest mode there has 40% of its kinetic energy on La, 25% on Te and 21% on O, and moves the atoms mostly perpendicular to c.", "The forces are those of its calculated antiferromagnetic order at 0 K."]}, "run_times": {"this_property": ["r²SCAN+U single point, 271 runs (spin-polarised): from 46 s (38 atoms, 48 k-points) to 4.2 min (76 atoms, 24 k-points) on 16 vCPUs, summing to 9.6 h.", "PBEsol+U single point, 3 runs (38 atoms, spin-polarised): from 13 s (16 k-points) to 41 s (84 k-points) on 16 vCPUs (AMD EPYC), summing to 69 s.", "PBEsol+U search for the lowest filling of the orbitals (38 atoms, 6 k-points, spin-polarised, light settings): 2.6 min on 4 vCPUs (Intel Xeon).", "PBEsol+U relaxation (38 atoms, 16 k-points, spin-polarised, 7 steps): 33 s on 16 vCPUs (AMD EPYC).", "PBEsol+U single point with band energies, 2 runs (38 atoms, 84 k-points, spin-polarised): 59 s (bands at 36 k-points) and 84 s (bands at 107 k-points) on 16 vCPUs (AMD EPYC).", "PBEsol+U DFPT permittivity and Born charges with their ground state (38 atoms, 36 k-points, 96-point k-mesh for the field's response in a reduced basis, spin-polarised): 12 min on 32 vCPUs (AMD EPYC).", "phonopy, phonon spectrum and thermal properties from given force constants (19 atoms): 13 s on 4 vCPUs (AMD EPYC).", "phonopy, phonon density of states from given force constants (19 atoms): 6 s on 4 vCPUs (AMD EPYC).", "phonopy, phonon dispersion from given force constants (19 atoms): 2 s on 4 vCPUs (AMD EPYC).", "Together these used 161 vCPU-hours."]}}